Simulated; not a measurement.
{"formula": "CsPdNpSe3", "space_group": "Cmcm", "property": "band gap", "method": {"name": "HSE06, without phonons or spin–orbit coupling", "program": "dft", "known_error": "In our tests HSE06 left no gap in two magnets that are measured to have one of about 1 eV or more."}, "notes": ["The calculation keeps the crystal's symmetry, so it could miss a gap that needs orbitals or charges to order, or atoms to pair.", "Spin–orbit coupling, which is left out, can open a gap in a partly filled 4d or 5d shell.", "The remaining notes are on the crystal's structure and ground state.", "A partly filled 5f shell has several states in r²SCAN, and a calculation can end in one that is up to 0.1 eV per atom above the lowest, with another gap and another ranking of the magnetic orders.", "The ground state's moments on neptunium are the spins alone, without the orbital moments that spin–orbit coupling brings. The real moments on neptunium, and their order, may be quite different, or they may vanish.", "r²SCAN puts the filled 5f levels of neptunium too high and the empty ones too low, which can close a gap, and then makes its magnetic order unreliable.", "r²SCAN+rVV10 can give a metal moments that are too large, or that the real one lacks, and can choose the wrong order."], "caution": "The crystal's structure or ground state is in some doubt; see the notes after the results.", "structure": {"cell": {"a": 4.065, "b": 15.798, "c": 10.707}, "sites": [["Cs", "4c", 0, 0.2573, 0.25], ["Pd", "4c", 0, 0.5399, 0.25], ["Np", "4a", 0, 0, 0], ["Se", "4c", 0, 0.9459, 0.25], ["Se", "8f", 0, 0.3776, 0.5473]], "relaxed_in": "r²SCAN+rVV10", "starting_structure": "a calculated one from the Alexandria database"}, "values": {"band_gap_eV": 0.0}, "ground_state": {"method": "r²SCAN+rVV10", "program": "dft", "energy_above_hull_meV_per_atom": 36, "band_gap_eV": 0.0, "band_gap_with_spin_orbit_eV": 0.0, "magnetic_order": "ferrimagnetic", "kind_of_order_is_decided_in_this_method": false}, "notes_on_the_results": {"notes": ["Neither spin has a gap at the Fermi level in HSE06.", "The remaining notes are on the crystal's structure and ground state.", "The magnetic order is undecided, since the lowest states are too close to rank with confidence.", "The magnetic order is in doubt, since the runs that ranked the orders may have filled the orbitals differently."]}, "run_times": {"this_property": ["HSE06 single point with band energies (12 atoms, 81 k-points, bands at 10 k-points, spin-polarised): 46 min on 16 vCPUs (AMD EPYC).", "HSE06 single point with band energies (12 atoms, 81 k-points, bands at 10 k-points, spin-polarised): 12 min on 32 vCPUs (AMD EPYC).", "PBEsol+U single point, 3 runs (12 atoms, 10 k-points, spin-polarised): 14 to 34 s each on 4 vCPUs (AMD EPYC), summing to 76 s.", "PBEsol+U search for the lowest filling of the orbitals (12 atoms, 10 k-points, spin-polarised, light settings): 98 s on 4 vCPUs (AMD EPYC).", "Together these used 19 vCPU-hours."]}}